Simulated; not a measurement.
{"formula": "Pd3Te2", "space_group": "Cmcm", "property": "dilute substitutional solute", "of": {"solute": "Al"}, "method": {"name": "r²SCAN supercell, relaxed in a fixed cell and corrected for its strain", "program": "dft", "known_error": "In pure non-magnetic metals, plain r²SCAN missed 22 measured heats of solution by 0.13 eV on average and up to 0.5, 32 changes of volume by 0.6 Å³ and up to 3.8, with transition metals' the worst, and 18 bindings with a vacancy by 0.07 eV and up to 0.2, and all three heats at saturation were 0.3 to 0.7 eV too high; no compound was checked."}, "notes": ["One atom of Al took the place of one of Te or Pd in a supercell of 60 atoms that repeats every 11.7 Å, and the atoms were relaxed in the fixed cell. Each of four unlike sites was calculated.", "An element's sites are numbered in the order in which the structure lists them.", "The values leave out spin–orbit coupling.", "The remaining notes are on the crystal's structure and ground state.", "A real form can lie above another if it is made at high pressure or temperature. DFT can also misrank two forms, as r²SCAN puts rutile above anatase, and hcp Co above bcc."], "values": {"replaces": "Te", "site": ["Te", "4c", 0, 0.2587, 0.25], "heat_of_solution_from_its_element_eV": -1.41, "chemical_potential_of_the_replaced_atom_for_that_heat_from_its_element_eV": -0.46, "heat_of_solution_at_saturation_eV": 0.56, "change_of_volume_Å3_per_solute_atom": -9.5}, "structure": {"cell": {"a": 3.895, "b": 12.776, "c": 7.969}, "sites": [["Pd", "4c", 0, 0.4666, 0.25], ["Pd", "8f", 0, 0.3371, 0.5684], ["Te", "4a", 0, 0, 0], ["Te", "4c", 0, 0.2587, 0.25]], "relaxed_in": "r²SCAN", "starting_structure": "a calculated one from the Materials Project"}, "ground_state": {"method": "r²SCAN", "program": "dft", "energy_above_hull_meV_per_atom": 63, "magnetic_order": "none"}, "notes_on_the_results": {"notes": ["Its heat of solution on Te2 is −1.41 eV, counted from fcc Al (space group Fm-3m), so dissolving it gives off heat. That is for the growth of the host that favours the solute most, with a chemical potential, counted from the element at 0 K, of −0.46 eV for Te, in equilibrium with solid Pd₉Te₄ from the Materials Project. The heat would be −1.11 eV on Te1, −0.22 eV on Pd1 and −0.01 eV on Pd2, in the growth that favours each. At saturation the heat on Te2 is 0.56 eV, with chemical potentials, counted from the elements at 0 K, of −1.94 eV for Al and −0.43 eV for Te, in equilibrium with solid PdTe from the Materials Project and solid Pd₂Al from the Materials Project. The higher the heat at saturation, the less dissolves.", "With the Al on Te2, relaxing moves the nearest atoms: 7 Pd by 0.05 to 0.23 Å inwards. The Al ends 0.09 Å off the site, and as nearest neighbours has 7 Pd at 2.51 to 2.58 Å. By the cell's stress and the host's bulk modulus, each atom of Al would shrink the crystal by 9.5 Å³, or 48% of a mean atom's volume. For the fixed cell's strain, 0.02 eV has been taken off its energy there. This state has no moments, and no run started with one on the solute.", "On Te1 the Al would change the volume by −7.1 Å³, and has 8 Pd at 2.54 to 2.75 Å. On Pd1 it would change the volume by +4.3 Å³, and has 4 Pd at 2.59 to 3.24 Å and 5 Te at 2.84 to 2.89 Å. On Pd2 it would change the volume by +6.0 Å³, and has 5 Pd at 2.53 to 3.64 Å and 5 Te at 2.79 to 2.93 Å.", "No site between the atoms was calculated. Each cell was relaxed again after the Al had been pushed 0.3 Å off its place, so that no symmetry could hold it. That gained no more than 0.02 eV. A lower form may still have been missed. Zero-point motion and the entropy of vibrations are left out.", "The remaining notes are on the crystal's structure and ground state.", "The crystal lies 63 meV per atom above another structure of this formula, one from OQMD in space group R32."]}, "run_times": {"this_property": ["Choice of a supercell: 2 s on 16 vCPUs (AMD EPYC).", "r²SCAN single point (10 atoms, 750 k-points): 13 s on 16 vCPUs (AMD EPYC).", "r²SCAN single point, 10 runs: from 9 s (10 atoms, 750 k-points) to 6.0 min (60 atoms, 5×5×5 k-mesh) on 16 vCPUs, summing to 20 min.", "r²SCAN relaxation in a fixed cell, 12 runs (60 atoms, 16 k-points): from 39 s (4 steps) to 3.0 min (5 steps) on 16 vCPUs, summing to 18 min.", "Together these used 10 vCPU-hours.", "Its runs, timed or not, include those on the perfect crystal, but not any shared ones behind its elements' energies and its competing phases."]}}